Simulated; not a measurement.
{"material": "Al0.75Sc0.25N with Y on 8.33% of the cation sites, as a (0001) film at -1% biaxial strain", "wanted": "its permittivity, stiffness and piezoelectric constants", "series": ["Wurtzites with 4 Y on cation sites, in a cell of 48 formula units, as a film at -1% strain: the host changes", "Al0.75Sc0.25N with 4 X on cation sites, in a cell of 48 formula units, as a film at -1% strain: the element X changes", "Al0.75Sc0.25N with 4 Y on cation sites, in a cell of 48 formula units, as a film: the strain changes", "Al0.75Sc0.25N with n Y on cation sites, in a cell of 48 formula units, as a film at -1% strain: the number n changes"], "method": "Plane-wave PAW DFT in our DFT code, at 0 K, in a neutral periodic cell of 48 formula units, Al32Sc12Y4N48, with a smooth cutoff centred at 570 eV (510 in HSE06). Structures were searched with the learned potential PET-MAD, and relaxed on the forces of r²SCAN+rVV10. The cations are in one fixed quasi-random arrangement. The film is a bulk cell with no surfaces, whose plane is held at this strain from the same composition's stress-free wurtzite phase (positive is tensile). Its height is free. Values in r²SCAN, PBEsol and LDA are each relaxed again in that functional, on its own lattice. Gaps are between the last filled and the first empty level on four k-points that include Γ, after a search for lower electronic states, and HSE06's are on the r²SCAN+rVV10 structures. Optical permittivities and Born charges are by perturbation theory, on k-points that our DFT code refines. The ions' harmonic response, the stiffness and the Berry phases are by finite differences on the k-point (¼, ¼, ¼).", "definitions": "Permittivities are relative and at fixed strain, stiffnesses are at fixed field, and piezoelectric constants are the proper ones. All are those of one domain, with no part from moving walls, hopping defects or a change of phase. Axis 3 is c, from a cation to the anion that it bonds along c, and the tensors are averaged about it. d33f = e33/C33 and e31f = e31 − e33·C13/C33 are a clamped film's, kt² = e33²/(e33² + ε₀·ε33·C33), and the sound speed is the longitudinal one at open circuit. Stiffnesses are the slopes of the stress in the strained state, and C13 is that of σ3. The effective polar frequency is that at which one vibration with all the Born charges' strength would give the ions' part of the permittivity. The shifts are means along axis 3, for a field or a strain along it, and linearity is tested only there. Coordinations are Hoppe's effective ones.", "known_errors": ["Mean errors of r²SCAN+rVV10 against measurements at room temperature, with marks that were set beforehand: undoped wurtzites' stiffness, 5% on 15 values (mark 10%); undoped wurtzites' piezoelectric constants, 17% on 6 values (mark 20%); undoped wurtzites' static permittivity, 8% on 5 values (mark 15%); AlScN's stiffness, 5% on 14 values (mark 10%) and 8% on 6 changes with doping (mark 50%); AlScN's piezoelectric constants e, 10% on 11 values (mark 20%) and 22% on 2 changes with doping (mark 50%); AlScN's piezoelectric constants d, 13% on 7 values (mark 30%); d33 in wurtzite alloys other than AlScN, 57% on 4 values (mark 30%), which misses; their gain in d33, 37% on 6 changes with doping (mark 50%); AlN alloys' coupling, 36% on 7 values (mark 30%) and 65% on 2 changes with doping (mark 50%), which misses; AlN alloys' sound speed, 6% on 5 values (mark 7%) and 20% on 3 changes with doping (mark 50%); AlN alloys' static permittivity, 19% on 8 values (mark 20%); wurtzites' optical permittivity, 12% on 11 values (mark 10%) and 37% on 5 changes with doping (mark 50%), which misses.", "For AlN and its alloys alone, the sizes were off by these amounts: static permittivity −35 to +15% (9 values); constants e −13 to +24% (14 values); constants d −22 to +28% (9 values); coupling −4 to +94% (7 values); stiffness −16 to +14% (19 values); optical permittivity −6 to −3% (3 values).", "Most alloys' measured values are films' or resonators', and laboratories differ by up to about half, so that error may not all be the method's. Strained films, GaN's piezoelectric constants and hosts other than AlN, GaN and ZnO weren't checked against measurements.", "Against denser k-meshes, in three alloys, the semilocal permittivities, stiffnesses and e33 moved by 0.2% at most, and the shears' e by under 2%.", "In 8 polar cells VASP, along our DFT code's patterns of shifts, differed on average by 12.6% in the ions' part of ε33, 1.2% in e33 and 0.3% in C33.", "In 12 nitride alloys, the standard deviation between two or three quasi-random arrangements was 0 to 8% in e33, 1 to 12% in d33f and 0 to 5% in ε33."], "phases": {"wurtzite": {"static_permittivity_33": {"r²SCAN+rVV10": 12.67, "r²SCAN": 12.71, "PBEsol": 13.53, "LDA": 13.31}, "static_permittivity_11": {"r²SCAN+rVV10": 9.61, "r²SCAN": 9.64, "PBEsol": 10.16, "LDA": 9.99}, "optical_permittivity_33": {"r²SCAN+rVV10": 5.2, "r²SCAN": 5.18, "PBEsol": 5.7, "LDA": 5.65}, "optical_permittivity_11": {"r²SCAN+rVV10": 5.03, "r²SCAN": 5.01, "PBEsol": 5.48, "LDA": 5.43}, "e33_C_per_m2": {"r²SCAN+rVV10": 2.12, "r²SCAN": 2.05, "PBEsol": 2.24, "LDA": 2.36}, "e31_C_per_m2": {"r²SCAN+rVV10": -0.76, "r²SCAN": -0.74, "PBEsol": -0.77, "LDA": -0.81}, "e15_C_per_m2": {"r²SCAN+rVV10": -0.39, "r²SCAN": -0.37, "PBEsol": -0.38, "LDA": -0.4}, "d33f_pm_per_V": {"r²SCAN+rVV10": 8.72, "r²SCAN": 8.4, "PBEsol": 10.19, "LDA": 10.37}, "e31f_C_per_m2": {"r²SCAN+rVV10": -1.89, "r²SCAN": -1.81, "PBEsol": -2.08, "LDA": -2.22}, "thickness_coupling_kt2_percent": {"r²SCAN+rVV10": 14.1, "r²SCAN": 13.2, "PBEsol": 16.0, "LDA": 17.2}, "C33_GPa": {"r²SCAN+rVV10": 243, "r²SCAN": 244, "PBEsol": 220, "LDA": 227}, "C11_GPa": {"r²SCAN+rVV10": 300, "r²SCAN": 300, "PBEsol": 284, "LDA": 296}, "C12_GPa": {"r²SCAN+rVV10": 157, "r²SCAN": 154, "PBEsol": 153, "LDA": 163}, "C13_GPa": {"r²SCAN+rVV10": 130, "r²SCAN": 127, "PBEsol": 128, "LDA": 136}, "C44_GPa": {"r²SCAN+rVV10": 88, "r²SCAN": 89, "PBEsol": 83, "LDA": 86}, "sound_speed_along_c_km_per_s": {"r²SCAN+rVV10": 8.85, "r²SCAN": 8.84, "PBEsol": 8.52, "LDA": 8.62}, "gap_eV": {"r²SCAN+rVV10": 3.7, "r²SCAN": 3.72, "PBEsol": 3.25, "LDA": 3.22, "HSE06": 4.58}, "lattice_constants_A": {"r²SCAN+rVV10": [3.251, 5.089], "r²SCAN": [3.254, 5.102], "PBEsol": [3.257, 5.075], "LDA": [3.233, 5.025]}, "what_explains_them_in_r²SCAN+rVV10": {"c_over_a": 1.565, "mean_u": 0.3902, "least_and_most_buckling_of_a_column_A": [0.32, 0.68], "volume_per_cation_site_A3": 23.29, "density_g_per_cm3": 3.611, "by_element": {"Al": {"coordination": 4.0, "bond_A": 1.903, "bader_charge_e": 2.49, "born_charge_11_33_e": [2.62, 2.72], "shift_against_N_pm_per_MV_per_cm": 0.25, "shift_against_N_pm_per_percent_of_strain": 0.84}, "Y": {"coordination": 4.0, "bond_A": 2.195, "bader_charge_e": 1.96, "born_charge_11_33_e": [3.22, 3.32], "shift_against_N_pm_per_MV_per_cm": 0.42, "shift_against_N_pm_per_percent_of_strain": 2.14}, "Sc": {"coordination": 4.0, "bond_A": 2.077, "bader_charge_e": 1.88, "born_charge_11_33_e": [3.03, 3.26], "shift_against_N_pm_per_MV_per_cm": 0.46, "shift_against_N_pm_per_percent_of_strain": 2.27}, "N": {"coordination": 3.7, "bond_A": 1.943, "bader_charge_e": -2.29, "born_charge_11_33_e": [-2.77, -2.91]}}, "mean_stress_in_the_plane_GPa": -3.1, "effective_polar_frequency_11_33_per_cm": [602, 493], "ions'_part_of_the_permittivity_33": {"linear": 7.47, "between fields of ±1 MV/cm": 7.46}, "with_the_ions_clamped": {"e33_C_per_m2": -0.56, "C33_GPa": 377}, "ions'_part_of_e33_C_per_m2": {"linear": 2.68, "between strains of ±0.5%": 2.69}}}}, "changes": {"from": "Al0.75Sc0.25N with Y on 8.33% of the cation sites, as a (0001) film at 0% biaxial strain", "the wurtzite phase's static permittivity along c": {"r²SCAN+rVV10": -0.62, "r²SCAN": -0.61, "PBEsol": -0.71, "LDA": -0.69, "methods_agree_on_the_sign": "yes"}, "the wurtzite phase's e33, in C/m²": {"r²SCAN+rVV10": -0.26, "r²SCAN": -0.26, "PBEsol": -0.29, "LDA": -0.29, "methods_agree_on_the_sign": "yes"}, "the wurtzite phase's d33 with its plane clamped, in pm/V": {"r²SCAN+rVV10": -1.88, "r²SCAN": -1.85, "PBEsol": -2.42, "LDA": -2.38, "methods_agree_on_the_sign": "yes"}, "the wurtzite phase's thickness coupling kt², in %": {"r²SCAN+rVV10": -3.5, "r²SCAN": -3.5, "PBEsol": -4.2, "LDA": -4.2, "methods_agree_on_the_sign": "yes"}, "the wurtzite phase's C33, in GPa": {"r²SCAN+rVV10": 19, "r²SCAN": 19, "PBEsol": 19, "LDA": 19, "methods_agree_on_the_sign": "yes"}}, "r²SCAN+rVV10_structure_of_the_wurtzite_phase": {"cell_A": [[9.753, 0.0, 0.0], [0.0, 11.262, 0.0], [0.0, 0.0, 10.177]], "fractional_positions": {"Al": "0.0009 0.0031 0.0002; 0.1612 0.2477 0.0118; 0.9995 0.1598 0.2516; 0.1624 0.4048 0.2525; 0.9939 0.9979 0.5006; 0.1554 0.2460 0.4969; 0.9976 0.1512 0.7506; 0.0005 0.4919 0.0124; 0.1606 0.9246 0.2563; 0.9981 0.5026 0.5046; 0.1589 0.7544 0.5138; 0.9902 0.6710 0.7517; 0.1608 0.9191 0.7464; 0.3336 0.1735 0.2637; 0.5041 0.4095 0.2638; 0.5101 0.2461 0.4997; 0.3307 0.4947 0.0204; 0.5004 0.7600 0.9973; 0.5070 0.9256 0.2567; 0.5075 0.7566 0.5042; 0.5008 0.9167 0.7453; 0.8408 0.2407 0.0049; 0.6669 0.1622 0.2563; 0.6730 0.9973 0.5036; 0.8350 0.2358 0.5008; 0.6741 0.1546 0.7463; 0.8330 0.7610 0.9946; 0.8313 0.9268 0.2521; 0.6702 0.5063 0.5080; 0.8347 0.7540 0.5094; 0.6709 0.6854 0.7481; 0.8389 0.9174 0.7483", "Y": "0.1700 0.4124 0.7574; 0.0012 0.6758 0.2460; 0.8359 0.4042 0.7371; 0.6653 0.5097 0.9884", "Sc": "0.1627 0.7523 0.9785; 0.3245 0.0002 0.0115; 0.4988 0.2482 0.9998; 0.3323 0.9950 0.4802; 0.3309 0.1565 0.7366; 0.4997 0.4150 0.7329; 0.3368 0.6793 0.2395; 0.3304 0.5018 0.4748; 0.3428 0.6715 0.7436; 0.6710 0.9955 0.9920; 0.8307 0.4055 0.2569; 0.6638 0.6785 0.2520", "N": "0.9998 0.0013 0.1904; 0.1651 0.2415 0.2001; 0.9975 0.1591 0.4369; 0.1462 0.4079 0.4417; 0.9992 0.9941 0.6869; 0.1478 0.2314 0.6800; 0.0027 0.1648 0.9429; 0.1672 0.4153 0.9768; 0.0065 0.4870 0.1968; 0.1769 0.7770 0.1773; 0.9981 0.6685 0.4629; 0.1449 0.9094 0.4407; 0.0036 0.5193 0.6868; 0.1533 0.7557 0.7071; 0.9797 0.6542 0.9474; 0.1548 0.9284 0.9304; 0.3334 0.0071 0.2284; 0.5022 0.2477 0.2095; 0.3332 0.1828 0.4513; 0.5190 0.4106 0.4527; 0.3314 0.9805 0.6865; 0.5180 0.2359 0.6859; 0.3177 0.1711 0.9439; 0.4748 0.4165 0.9369; 0.3341 0.4863 0.2162; 0.5017 0.7743 0.1821; 0.3321 0.6904 0.4520; 0.5205 0.9129 0.4405; 0.3377 0.5065 0.6721; 0.5150 0.7616 0.6869; 0.3479 0.6564 0.9602; 0.4896 0.9147 0.9309; 0.6659 0.0051 0.1987; 0.8330 0.2302 0.1930; 0.6698 0.1602 0.4430; 0.8321 0.4114 0.4717; 0.6690 0.9931 0.6954; 0.8370 0.2150 0.6819; 0.6809 0.1706 0.9325; 0.8521 0.4007 0.9595; 0.6549 0.4989 0.2064; 0.8234 0.7745 0.1790; 0.6713 0.6694 0.4562; 0.8333 0.9160 0.4424; 0.6627 0.5240 0.7004; 0.8354 0.7578 0.6947; 0.6666 0.6997 0.9351; 0.8522 0.9171 0.9335"}}, "run_times": ["one phase's search with PET-MAD, and its r²SCAN+rVV10 relaxations in our DFT code, 2 runs (96 atoms): 111 to 178 s each on 8 vCPUs (AMD EPYC).", "one phase's r²SCAN+rVV10 relaxations in our DFT code as a clamped film, with starts and steps from PET-MAD (96 atoms): 117 s on 8 vCPUs (AMD EPYC).", "r²SCAN+rVV10 relaxations and responses to fields and strains, for 1 phase, in our DFT code (96 atoms): 1,494 s on 16 vCPUs (Intel Xeon).", "the phases relaxed again in r²SCAN, in our DFT code, with steps from PET-MAD (96 atoms): 487 s on 8 vCPUs (Intel Xeon).", "r²SCAN relaxations and responses to fields and strains, for 1 phase, in our DFT code (96 atoms): 1,136 s on 16 vCPUs (AMD EPYC 9755).", "the phases relaxed again in PBEsol, in our DFT code, with steps from PET-MAD (96 atoms): 183 s on 8 vCPUs (Intel Xeon).", "PBEsol relaxations and responses to fields and strains, for 1 phase, in our DFT code (96 atoms): 250 s on 16 vCPUs (AMD EPYC 9R45).", "the phases relaxed again in LDA, in our DFT code, with steps from PET-MAD (96 atoms): 199 s on 8 vCPUs (Intel Xeon).", "LDA relaxations and responses to fields and strains, for 1 phase, in our DFT code (96 atoms): 220 s on 16 vCPUs (AMD EPYC).", "HSE06 single points in our DFT code, with a search for lower electronic states (96 atoms): 304 s on 16 vCPUs (AMD EPYC 9755)."]}